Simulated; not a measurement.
{"formula": "Cs2CdSn3Se8", "space_group": "P2_12_12_1", "property": "relaxed structure and ground state", "method": {"name": "PBE+D3", "program": "dft", "in_general": "The crystal is relaxed with density functional theory in a plane-wave PAW code, using PBE+D3, with spin. That is PBE, a GGA functional, with the D3(BJ) correction for dispersion forces. DFT starts from a learned potential's guess (PET-MAD or PET-OMat) where that lies near the starting structure, and from the starting structure too where the guess goes far. A few collinear magnetic orders are tried wherever a moment survives, and the relaxation keeps the starting symmetry unless such an order lowers it. All this is at 0 K, for perfectly ordered crystals, without zero-point energy, spin–orbit coupling or a Hubbard U."}, "structure": {"cell": {"a": 7.956, "b": 12.6, "c": 18.529}, "sites": [["Cs", "4a", 0.2418, 0.1838, 0.1578], ["Cs", "4a", 0.2497, 0.8797, 0.0495], ["Cd", "4a", 0.0172, 0.9969, 0.3458], ["Sn", "4a", 0.0071, 0.4799, 0.653], ["Sn", "4a", 0.2326, 0.4219, 0.9836], ["Sn", "4a", 0.2409, 0.4411, 0.3231], ["Se", "4a", 0.0103, 0.1204, 0.9503], ["Se", "4a", 0.0183, 0.1114, 0.7383], ["Se", "4a", 0.0277, 0.8719, 0.2294], ["Se", "4a", 0.038, 0.8651, 0.4583], ["Se", "4a", 0.2347, 0.6337, 0.1606], ["Se", "4a", 0.234, 0.6238, 0.9561], ["Se", "4a", 0.2421, 0.857, 0.8514], ["Se", "4a", 0.2447, 0.6432, 0.3513]], "relaxed_in": "PBE+D3", "starting_structure": "a measured one from the Crystallography Open Database", "before_relaxation": {"space_group": "P2_12_12_1", "cell": {"a": 7.934, "b": 12.734, "c": 18.539}, "sites": [["Cs", "4a", 0.2448, 0.1832, 0.1571], ["Cs", "4a", 0.2498, 0.8736, 0.0512], ["Cd", "4a", 0.0209, 0.9972, 0.3468], ["Sn", "4a", 0.01, 0.4796, 0.6529], ["Sn", "4a", 0.2336, 0.427, 0.9847], ["Sn", "4a", 0.2373, 0.4468, 0.3217], ["Se", "4a", 0.0069, 0.115, 0.9499], ["Se", "4a", 0.0128, 0.1049, 0.7381], ["Se", "4a", 0.0255, 0.8781, 0.2302], ["Se", "4a", 0.0344, 0.8698, 0.4599], ["Se", "4a", 0.2333, 0.6292, 0.1587], ["Se", "4a", 0.2357, 0.6217, 0.9516], ["Se", "4a", 0.2375, 0.8613, 0.8516], ["Se", "4a", 0.241, 0.6423, 0.3559]]}}, "values": {"volume_Å3_per_atom": 33.17, "density_g_per_cm3": 4.89, "formation_energy_eV_per_atom": -0.641, "band_gap_eV": 1.07, "least_direct_gap_eV": 1.07, "magnetic_order": "none"}, "measured": ["Measured at an unlisted temperature: a = 7.934 Å, b = 12.734 Å and c = 18.539 Å (Morris et al., Chemistry of Materials, 2013; COD 4001813). The relaxed volume is 0.8% smaller. In the measured cell, the relaxed fractional coordinates put every atom within 0.10 Å of its measured place."], "notes_on_the_results": {"notes": ["Relaxed Cs₂CdSn₃Se₈: space group P2_12_12_1, 56 atoms in the primitive cell, 33.17 Å³ per atom, 4.89 g/cm³", "Neighbours: Cs1 has 11 Se at 3.63 to 4.48 Å, 1 Cs at 4.33 Å, 4 Sn at 4.41 to 4.69 Å and 2 Cd at 4.45 and 4.57 Å [1 more Se at 5.11 Å]. Cs2 has 9 Se at 3.66 to 4.10 Å. Cd has 4 Se (1 at 2.65, 1 at 2.66 and 2 at 2.67 Å) [CdSe₄ tetrahedron, angles 96 to 119°]. Sn1, Sn2 and Sn3 have 4 Se at 2.50 to 2.62 Å [SnSe₄ tetrahedron, angles 97 to 118°]. Se1 and Se6 have 2 Sn at 2.58 to 2.61 Å (83 to 99° apart) and 3 Cs at 3.66 to 4.34 Å. Se2 has 2 Sn at 2.57 and 2.62 Å (96° apart) and 3 Cs (1 at 3.90, 1 at 3.96 and 1 at 4.44 Å). Se3 has 1 Sn at 2.50 Å, 1 Cd at 2.67 Å (Sn–Se–Cd 95°) and 3 Cs (1 at 3.77, 1 at 3.82 and 1 at 4.48 Å). Se4 has 1 Sn at 2.51 Å, 1 Cd at 2.67 Å (Sn–Se–Cd 96°) and 3 Cs (1 at 3.85, 1 at 4.01 and 1 at 4.14 Å). Se5 has 1 Sn at 2.51 Å, 1 Cd at 2.65 Å (Sn–Se–Cd 104°) and 1 Cs at 3.72 Å. Se7 has 1 Sn at 2.52 Å, 1 Cd at 2.66 Å (Sn–Se–Cd 98°) and 2 Cs at 3.63 and 3.68 Å. Se8 has 2 Sn at 2.59 and 2.60 Å (83° apart) and 2 Cs at 3.91 and 4.12 Å. The shortest Sn–Sn distance is 3.45 Å and Cd–Sn 3.81 Å.", "Formation energy: −0.641 eV per atom, from bcc Cs (space group Im-3m), hcp Cd (space group P6_3/mmc), white Sn (space group I4_1/amd; PBE+D3 puts this form 49 meV per atom lower than grey Sn) and trigonal Se (space group P3_121).", "Magnetism: no moments survive from a start with parallel spins.", "Band gap (PBE+D3): 1.07 eV, direct, at Γ."]}, "run_times": {"this_calculation": ["The learned potential PET-MAD, first guess at the structure, which DFT may not use (56 atoms): 19 s on 4 vCPUs (AMD EPYC).", "PBE+D3 single point, 2 runs (56 atoms): 56 s (24 k-points) and 57 s (6 k-points, spin-polarised) on 16 vCPUs (AMD EPYC).", "PBE+D3 relaxation (56 atoms, 6 k-points, 7 steps): 79 s on 16 vCPUs (Intel Xeon).", "PBE+D3 single point with band energies, 3 runs (56 atoms, 6 k-points): from 39 s (bands at 8 k-points) to 99 s (bands at 14 k-points) on 16 vCPUs, summing to 3.9 min.", "s-dftd3, D3 dispersion energies at several volumes (56 atoms): 2 s on 4 vCPUs (AMD EPYC).", "Together these used 1.9 vCPU-hours."]}}